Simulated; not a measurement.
{"material": "amorphous In₅₄Ga₄₆ oxide", "family": "amorphous oxide semiconductors", "design": {"base": "In", "second": "Ga", "second_percent": 46, "third": null, "third_percent": 0, "fourth": null, "fourth_percent": 0}, "nominal_atomic_percent": {"Ga": 18.4, "In": 21.6, "O": 60.0}, "method": "One cell of this glass, which learned potentials quenched from the melt and DFT then relaxed. One cell's values scatter about the glass's. Springs kept the hot anions from pairing. So fast a quench leaves more disorder than a real glass has, and the composition may really crystallise or unmix. VASP then calculated the cells in r²SCAN+rVV10 at one k-point, without spin. A cell counts as relaxed if no force is over 0.15 eV/Å. A learned potential proposes how the ions follow a strain or a field, and directions in which it slides are pinned. That can leave one cell's modulus a fifth too high. The moduli are Voigt's averages, an upper bound. Neighbours are counted within 1.32 times the cation's usual distance to its three nearest anions, and their means are over the cations. The mean bond length averages each kind of bond's median. The formation energy is from the elements' crystals and molecules, whose runs had their own cutoff and k-meshes, with no correction. The electrons' responses are plain r²SCAN's. The spectrum is of independent electrons on a finer mesh, with the empty bands raised by HSE06's shift. Tauc's line is fitted where α is 30,000 to 200,000 per cm, and no gap is given where it ends well below the cells' lowest transitions. The index is at 633 nm, from ε∞ in a finite field, with that spectrum's dispersion.", "check_against_measurements": {"summary": "Against measurements on dense films and bulk glasses of oxides and oxynitrides, this method's mean error, and its root-mean-square error in a change, were: density 1% low and 5% (45 cases); Young's modulus 18% low and 21% (29 cases); index 1% high and 3% (34 cases); dielectric constant κ 3% low and 37% (76 cases); Tauc gap 13% low and 23% (31 cases, and 1 with no value). Over amorphous materials of all sorts, they were 1% high and 2% for 50 bond lengths, and 1% high and 13% for 53 coordination numbers. No formation energy or thermal conductivity was compared.", "properties": {"density": {"bar": "met", "least_change_taken_as_resolved": "12%"}, "Young's modulus": {"bar": "missed, with an error in a change of 21% (23% among films), against a bar of 11% and 64% for predicting no change", "least_change_taken_as_resolved": "26%"}, "refractive index": {"bar": "missed, with an error in a change of 4.1% among films, against a bar of 3.5% and 19% for predicting no change", "least_change_taken_as_resolved": "7%"}, "dielectric constant κ": {"bar": "missed, with an error in a change of 37% (45% among films), against a bar of 15% and 90% for predicting no change", "least_change_taken_as_resolved": "57%"}, "mean bond length": {"bar": "missed, with an error in a change of 2.7% among films, against a bar of 2% and 22% for predicting no change", "least_change_taken_as_resolved": "4%"}, "mean coordination number": {"bar": "missed, with an error in a change of 13% (15% among films), against a bar of 10% and 69% for predicting no change", "least_change_taken_as_resolved": "17%"}}}, "atoms_in_the_cell": {"Ga": 18, "In": 22, "O": 60}, "density_g_per_cm3": 6.207, "youngs_modulus_gpa": 99.382, "mean_coordination": 5.15, "mean_bond_length_angstrom": 2.055, "formation_energy_ev_per_atom": -1.878, "bulk_modulus_gpa": 117.744, "shear_modulus_gpa": 36.556, "failures": [], "structure_from_the_learned_potential": {"cubic_cell_side_angstrom": 10.836, "positions_angstrom": {"Ga": [[2.945, 8.726, 3.638], [0.686, 9.238, 2.249], [8.133, 6.473, 3.85], [10.193, 1.749, 9.417], [1.729, 5.254, 5.868], [6.257, 0.758, 3.122], [5.029, 10.09, 8.611], [3.582, 7.542, 7.994], [9.21, 5.337, 6.075], [0.097, 1.61, 1.765], [9.494, 10.282, 8.071], [8.303, 4.252, 8.832], [9.147, 0.047, 3.045], [3.023, 5.634, 0.376], [10.328, 8.284, 10.354], [3.803, 5.667, 3.484], [0.832, 10.341, 5.169], [7.589, 1.085, 5.918]], "In": [[5.149, 4.912, 9.145], [0.667, 7.628, 7.263], [3.958, 10.768, 0.849], [8.492, 3.534, 3.557], [10.692, 2.345, 6.436], [4.969, 7.783, 0.003], [5.349, 7.115, 5.856], [2.518, 2.684, 4.131], [1.966, 10.462, 9.092], [2.799, 2.49, 7.769], [2.108, 2.937, 0.239], [6.25, 1.936, 8.44], [7.501, 7.382, 8.751], [5.374, 3.402, 1.538], [7.988, 5.769, 0.931], [4.312, 10.776, 5.855], [6.113, 8.639, 3.122], [0.256, 4.99, 9.42], [0.553, 6.125, 2.52], [7.372, 10.175, 10.769], [8.867, 8.894, 5.493], [5.654, 3.502, 5.569]], "O": [[10.763, 9.427, 6.513], [0.988, 1.292, 4.996], [0.077, 7.011, 9.172], [10.419, 9.719, 3.868], [5.512, 9.3, 1.263], [9.566, 1.869, 2.96], [3.573, 0.503, 7.851], [1.967, 3.878, 9.168], [9.174, 5.11, 10.25], [2.159, 8.669, 8.14], [6.179, 0.329, 6.975], [10.498, 10.668, 1.54], [7.377, 7.184, 2.34], [6.227, 8.881, 9.405], [2.65, 6.638, 6.614], [5.102, 1.395, 1.834], [7.234, 4.047, 1.893], [2.578, 9.782, 5.094], [4.342, 7.582, 3.969], [8.011, 10.595, 4.591], [2.587, 1.015, 10.569], [4.702, 3.369, 7.777], [5.219, 10.325, 3.971], [4.105, 1.999, 5.315], [8.463, 8.829, 7.552], [9.265, 0.789, 6.743], [6.801, 3.586, 9.603], [3.76, 9.442, 9.99], [8.674, 0.638, 9.415], [4.689, 5.272, 5.131], [1.357, 7.815, 3.446], [1.711, 2.318, 2.243], [2.537, 9.787, 2.156], [9.848, 3.312, 8.382], [4.655, 8.895, 7.038], [1.852, 3.449, 6.155], [3.601, 6.52, 9.691], [7.03, 7.861, 4.88], [9.8, 3.766, 5.259], [5.757, 0.552, 9.885], [0.164, 7.844, 1.153], [0.16, 5.625, 6.851], [9.518, 6.931, 5.035], [7.262, 2.795, 6.775], [8.503, 8.307, 10.498], [10.795, 2.465, 0.135], [10.776, 9.831, 9.404], [6.403, 6.244, 10.39], [9.431, 5.432, 2.65], [3.922, 6.489, 1.692], [4.015, 3.873, 3.003], [5.397, 6.565, 7.845], [1.946, 5.193, 3.993], [1.329, 5.089, 0.742], [7.585, 10.721, 2.018], [0.807, 1.35, 8.209], [8.181, 5.663, 7.633], [4.055, 4.033, 0.051], [6.887, 2.112, 4.249], [7.545, 5.009, 4.831]]}}, "structure_relaxed_by_dft": {"cubic_cell_side_angstrom": 10.824, "positions_angstrom": {"Ga": [[2.99, 8.735, 3.62], [0.699, 9.217, 2.255], [8.153, 6.477, 3.851], [10.164, 1.729, 9.403], [1.73, 5.223, 5.869], [6.237, 0.788, 3.132], [5.002, 10.066, 8.603], [3.574, 7.541, 7.968], [9.2, 5.314, 6.079], [0.09, 1.6, 1.764], [9.482, 10.261, 8.06], [8.268, 4.222, 8.819], [9.132, 0.03, 3.045], [2.982, 5.649, 0.354], [10.306, 8.271, 10.353], [3.805, 5.672, 3.475], [0.841, 10.324, 5.164], [7.587, 1.102, 5.916]], "In": [[5.125, 4.903, 9.132], [0.661, 7.609, 7.243], [3.967, 10.785, 0.825], [8.491, 3.545, 3.548], [10.699, 2.338, 6.42], [4.938, 7.772, 0.018], [5.37, 7.104, 5.839], [2.533, 2.687, 4.115], [1.953, 10.448, 9.083], [2.794, 2.478, 7.804], [2.096, 2.957, 0.252], [6.255, 1.912, 8.457], [7.47, 7.357, 8.743], [5.384, 3.429, 1.499], [7.995, 5.795, 0.924], [4.31, 10.774, 5.852], [6.166, 8.679, 3.114], [0.231, 4.981, 9.367], [0.567, 6.116, 2.528], [7.347, 10.15, 10.765], [8.869, 8.885, 5.498], [5.652, 3.507, 5.593]], "O": [[10.748, 9.429, 6.525], [0.978, 1.29, 4.949], [0.087, 7.014, 9.16], [10.401, 9.678, 3.874], [5.493, 9.296, 1.261], [9.523, 1.861, 2.939], [3.569, 0.493, 7.838], [1.964, 3.89, 9.156], [9.15, 5.108, 10.224], [2.148, 8.684, 8.089], [6.179, 0.337, 6.97], [10.479, 10.639, 1.538], [7.398, 7.204, 2.336], [6.207, 8.86, 9.399], [2.641, 6.626, 6.596], [5.106, 1.424, 1.822], [7.235, 4.071, 1.895], [2.59, 9.769, 5.096], [4.388, 7.576, 3.949], [7.994, 10.578, 4.596], [2.607, 1.054, 10.516], [4.7, 3.345, 7.779], [5.199, 10.322, 3.964], [4.131, 1.996, 5.274], [8.455, 8.794, 7.555], [9.262, 0.793, 6.736], [6.77, 3.564, 9.632], [3.723, 9.42, 9.987], [8.62, 0.631, 9.398], [4.685, 5.262, 5.134], [1.399, 7.8, 3.444], [1.708, 2.313, 2.241], [2.545, 9.804, 2.143], [9.828, 3.295, 8.366], [4.663, 8.88, 7.014], [1.869, 3.415, 6.16], [3.581, 6.523, 9.655], [7.053, 7.863, 4.877], [9.809, 3.755, 5.236], [5.72, 0.539, 9.901], [0.163, 7.818, 1.162], [0.163, 5.582, 6.88], [9.551, 6.922, 5.054], [7.27, 2.814, 6.808], [8.475, 8.274, 10.508], [10.778, 2.453, 0.128], [10.751, 9.837, 9.423], [6.373, 6.228, 10.393], [9.429, 5.431, 2.653], [3.877, 6.514, 1.677], [4.02, 3.883, 2.969], [5.409, 6.545, 7.827], [1.944, 5.166, 3.99], [1.294, 5.078, 0.738], [7.552, 10.669, 2.037], [0.803, 1.331, 8.195], [8.165, 5.651, 7.63], [4.036, 4.052, 0.04], [6.893, 2.129, 4.266], [7.541, 5.015, 4.84]]}}, "run_times": ["melt and quench on the learned potential PET-MAD-S 1.6 (with VASP's single points, to correct its pressure), 6 runs (100 atoms): 1,816 to 7,718 s each on 16 vCPUs (AMD EPYC, Intel Xeon).", "r²SCAN+rVV10 relaxation in VASP, 6 runs (100 atoms): 2,930 to 5,645 s each on 16 vCPUs (AMD EPYC, Intel Xeon).", "r²SCAN response to a field in VASP, 4 runs (100 atoms): 1,247 to 3,862 s each on 16 vCPUs (AMD EPYC, Intel Xeon).", "r²SCAN+rVV10 force constants in VASP, 4 runs (100 atoms): 1,599 to 2,332 s each on 16 vCPUs (AMD EPYC).", "r²SCAN+rVV10 elastic constants in VASP, 6 runs (100 atoms): 2,530 to 4,958 s each on 16 vCPUs (AMD EPYC, Intel Xeon).", "HSE06 levels in VASP, 4 runs (100 atoms): 258 to 398 s each on 16 vCPUs (AMD EPYC).", "r²SCAN optical spectrum in VASP, 4 runs (100 atoms): 1,390 to 2,153 s each on 16 vCPUs (AMD EPYC, Intel Xeon)."]}